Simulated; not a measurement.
{"formula": "Sr3Fe2RhO9", "space_group": "P4/mmm", "property": "magnetic ordering temperature, exchange couplings and magnons", "method": {"name": "r²SCAN linear response, with a classical Monte Carlo", "program": "The DFT code and UppASD 6.0.2"}, "notes": ["The spins are turned slightly, with all the electrons free to relax, and the energy is mapped on E = −Σ J e·e over pairs of unit vectors, so a positive J favours parallel spins.", "The response leaves out the U with which the crystal was relaxed.", "The Curie–Weiss temperature is much rougher than an ordering temperature, and can have the wrong sign where couplings compete.", "A coupling's neighbours are the number of such pairs that an atom of its first site has, on average.", "An element's sites are numbered as they come in the structure.", "The remaining notes are on the crystal's structure and ground state.", "r²SCAN+U can choose the wrong magnetic order, or give one to a crystal that really has none."], "caution": "Some of these results are doubtful; see the notes after them.", "structure": {"cell": {"a": 3.871, "c": 11.756}, "sites": [["Sr", "1a", 0, 0, 0], ["Sr", "2g", 0, 0, 0.3231], ["Fe", "2h", 0.5, 0.5, 0.1638], ["Rh", "1d", 0.5, 0.5, 0.5], ["O", "1c", 0.5, 0.5, 0], ["O", "2e", 0, 0.5, 0.5], ["O", "2h", 0.5, 0.5, 0.3311], ["O", "4i", 0, 0.5, 0.165]], "relaxed_in": "r²SCAN+U (U = 2.5 eV on Fe)", "starting_structure": "a calculated one, made by putting other elements into a structure from the Materials Project or the Crystallography Open Database and relaxing it with the learned potential PET-OMat"}, "values": {"curie_temperature_K": 403, "mean_field_temperature_K": 808, "curie_weiss_temperature_K": 808, "model_keeps_the_order": true, "magnon_bandwidth_meV": 209, "spin_wave_stiffness_meV_Å2": 100, "exchange_stiffness_pJ_per_m": 2.2, "mean_spins_with_what_they_induce_μB": {"Fe": 4.85}, "chief_couplings": [{"pair": "Fe–Fe", "distance_Å": 3.85, "neighbours": 1, "J_meV": 66.8}, {"pair": "Fe–Fe", "distance_Å": 3.87, "neighbours": 4, "J_meV": 47.9}, {"pair": "Fe–Fe", "distance_Å": 5.47, "neighbours": 4, "J_meV": -5.7}, {"pair": "Fe–Fe", "distance_Å": 5.47, "neighbours": 4, "J_meV": -3.4}, {"pair": "Fe–Fe", "distance_Å": 7.74, "neighbours": 4, "J_meV": -2.3}, {"pair": "Fe–Fe", "distance_Å": 7.91, "neighbours": 1, "J_meV": 6.0}]}, "ground_state": {"method": "r²SCAN+U", "program": "dft", "energy_above_hull_meV_per_atom": 26, "magnetic_order": "ferromagnetic"}, "notes_on_the_results": {"notes": ["An oxide or a halide without a gap is often a false metal, whose couplings can be far from the real crystal's.", "In this calculation it is a metal. The moments on Rh (0.99 μB), O1 (0.15 μB), O2 (0.24 μB), O3 (0.16 μB) and O4 (0.18 μB) count as induced, and not as spins. Induced moments are by Hirshfeld's partitioning.", "All of one atom's couplings add up to: Fe +209 meV. The model fades them out between 12 and 24 Å, and each sum is of the faded ones, though the chief couplings are given whole.", "In the model this order is stable against every small turn, so no spiral, canting or other order lies lower.", "The magnons are from linear spin-wave theory without anisotropy. The higher magnons would be broadened by the electrons' spin flips.", "The response is on a k-mesh of 486 points, with a smearing of 0.1 eV.", "A metal's distant couplings converge slowly. In our test on 142 metals of up to 16 atoms, by the force theorem, a k-mesh 1.5 times as fine, with the couplings faded out by 36 Å, changed the mean-field temperature by a median 1%. It changed those stiffnesses and magnon speeds that we would give as values by a median 3%, and one in ten by over 14%, and it reversed the order's stability against small turns in 9 of the metals.", "The remaining notes are on the crystal's structure and ground state.", "Another structure of this formula, one from Alexandria in space group P-3m1, lies 13 meV per atom below the crystal.", "The Fe and Rh ions lie on a symmetry axis and, by a rough count from the net moment, may have their d level partly filled, and no run started from a Jahn–Teller distortion that alternates from ion to ion. So r²SCAN+U could have missed a gap that needs such a distortion, or an order of the orbitals or charges.", "The crystal comes out as a metal with its U, which suits insulators: a U favours moments, and an order of charges or orbitals that would open a gap can be missed.", "The ground state leaves out spin–orbit coupling, which is strong on Rh, and can change or remove the moments, and with them the order and any gap."]}, "run_times": {"this_property": ["r²SCAN single point (15 atoms, 100 k-points, spin-polarised, light settings): 23 s on 4 vCPUs (AMD EPYC).", "r²SCAN single point with exchange couplings (15 atoms, 486 k-points, spin-polarised): 8.1 min on 4 vCPUs (Intel Xeon).", "UppASD, classical Heisenberg Monte Carlo temperature scan with the model's ground state and spin waves (2 spins and 660 couplings per cell, supercells of some thousands of spins): 4.9 min on 2 vCPUs (AMD EPYC).", "Together these used 44 vCPU-minutes."]}}